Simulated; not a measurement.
{"formula": "MnCoRuGe", "space_group": "F-43m", "property": "relaxed structure and formation energy", "method": {"name": "r²SCAN", "program": "dft", "known_error": "On magnetic metals in our tests, it missed measured formation enthalpies by 0.08 eV per atom and volumes by 2% on average. Its competing phases and elements may have used any of our builds. Put on one zero, their energies agreed within 0.13 meV per atom in nine of ten, but about one magnetic run in fifty ended in another state."}, "notes": ["A learned potential took the relaxation's first steps, and DFT finished it. No distortion of lower symmetry was looked for, except any that an order of spins or orbitals brings, so the crystal may be unstable against one.", "The hull is built from a list of measured and predicted phases of these elements, in the same method. Most of those were relaxed by a learned potential and then loosely by DFT, which in a few left the potential's cell as it was.", "In our tests the cohesive energies of 22 transition metals missed by 0.4 eV per atom on average, and a compound carries its elements' errors in proportion.", "The states at the Fermi level are averaged over about 0.1 eV.", "Our list of phases has no other structure of this formula, so none was compared.", "r²SCAN puts the magnetic metals Cr, Fe and Co too low in energy beside many of their compounds, so one that has been made can seem unstable, most of all where that element is among its competing phases. In our tests, the formation energies of CoSb, Co₂P, Zr₂Co, HfCo₂, FeGe, FeSi and Cr₃Si lay about 0.1 to 0.2 eV per atom above measured ones, but those of Pt's alloys with Cr or Fe (CrPt₃, FePt, FePt₃ and Fe₃Pt) lay about as far below.", "r²SCAN can give a metal moments that are too large, or that the real one lacks, and can choose the wrong order."], "caution": "Some of these results are doubtful; see the notes after them.", "values": {"formation_energy_eV_per_atom": -0.254, "energy_above_hull_meV_per_atom": 58, "cohesive_energy_eV_per_atom": 4.79, "band_gap_eV": 0.0, "states_at_fermi_level_per_eV_per_atom": 0.34, "unenhanced_sommerfeld_coefficient_mJ_per_K2_per_mol_of_atoms": 0.81, "density_g_per_cm3": 9.36, "volume_Å3_per_atom": 12.76, "magnetic_order": "antiferromagnetic", "kind_of_order_is_decided_in_this_method": false, "net_moment_μB_per_formula_unit": 0.0, "dimensions_of_bonding": 3, "is_polar": false, "nearest_neighbours_Å": {"Co–Ge": 2.55, "Mn–Co": 2.55, "Mn–Ru": 2.55}, "neighbours": {"Mn": "4 Co at 2.55 Å, 4 Ru at 2.55 Å and 6 Ge at 2.94 Å", "Co": "4 Ge at 2.55 Å, 4 Mn at 2.55 Å and 6 Ru at 2.94 Å", "Ru": "4 Mn at 2.55 Å, 4 Ge at 2.55 Å and 6 Co at 2.94 Å", "Ge": "4 Co at 2.55 Å, 4 Ru at 2.55 Å and 6 Mn at 2.94 Å"}, "lowest_mixture_of_other_formulas": [{"formula": "Co2MnGe", "space_group": "Fm-3m", "share_of_atoms": 0.5, "formation_energy_eV_per_atom": -0.272, "structure_is_from": "the Materials Project"}, {"formula": "Ru2MnGe", "space_group": "Fm-3m", "share_of_atoms": 0.5, "formation_energy_eV_per_atom": -0.352, "structure_is_from": "the Materials Project"}], "energy_above_that_mixture_meV_per_atom": 58}, "measured": ["Measured on MnGeCoRu (alloy, Fm-3m): saturation moment per atom 1.025 μB (5 K, VSM magnetisation isotherm up to 40 kOe)."], "structure": {"cell": {"a": 5.888}, "sites": [["Mn", "4a", 0, 0, 0], ["Co", "4c", 0.25, 0.25, 0.25], ["Ru", "4d", 0.75, 0.75, 0.75], ["Ge", "4b", 0.5, 0.5, 0.5]], "relaxed_in": "r²SCAN", "before_relaxation": {"source": "a calculated one from the Open Quantum Materials Database", "space_group": "F-43m", "cell": {"a": 5.889}, "sites": [["Mn", "4a", 0, 0, 0], ["Co", "4c", 0.25, 0.25, 0.25], ["Ru", "4d", 0.75, 0.75, 0.75], ["Ge", "4b", 0.5, 0.5, 0.5]]}}, "notes_on_the_results": {"notes": ["The formation energy is relative to antiferromagnetic δ-Mn (lower in r²SCAN than its usual form), ferromagnetic fcc Co (lower in r²SCAN than its usual form), hcp Ru and diamond Ge.", "The magnetic order is undecided, since the lowest states are too close to rank with confidence.", "In its magnetic order, a distortion strains the crystal by up to 0.7% and shifts atoms by up to 0.04 Å, which is averaged out in the structure that is given."]}, "run_times": {"relaxation_and_ground_state": ["The learned potential PET-OMat, first guess at the structure, which DFT may not use (4 atoms): 7 s on 4 vCPUs (Intel Xeon).", "r²SCAN single point, 9 runs (spin-polarised): from 6 s (4 atoms, 6×6×6 k-mesh) to 35 s (8 atoms, 512 k-points, light settings) on 4 vCPUs (AMD EPYC), summing to 3.3 min.", "r²SCAN single point, 2 runs (16 atoms, 256 k-points, spin-polarised, light settings): 14 to 44 s each on 16 vCPUs (AMD EPYC).", "r²SCAN relaxation (4 atoms, 9×9×9 k-mesh, spin-polarised, 2 steps): 14 s on 4 vCPUs (AMD EPYC).", "r²SCAN relaxation, 3 runs (spin-polarised): from 13 s (4 atoms, 16×16×16 k-mesh, 4 steps) to 47 s (16 atoms, 256 k-points, 6 steps) on 16 vCPUs (AMD EPYC), summing to 74 s.", "r²SCAN single point with band energies (8 atoms, 864 k-points, bands at 213 k-points, spin-polarised): 20 s on 16 vCPUs (AMD EPYC).", "Together these used 55 vCPU-minutes."]}}